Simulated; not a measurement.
{"formula": "CoTaTe2", "space_group": "P3m1", "property": "one free layer's structure and bands, and the energy to peel it off the crystal", "method": {"name": "r²SCAN+rVV10", "program": "dft", "known_error": "In our tests its exfoliation energies lay within the wide scatter of measurements for three crystals and 35% under the one measurement for a fourth, the gaps of 11 monolayers were on average a fifth narrower than tunnelling spectra give on a substrate (which itself narrows them), and the ionisation energies of three dichalcogenides were within 0.15 eV of the usual values on a substrate, so that with the narrow gaps their affinities came out 0.4 to 0.6 eV too large, while wide-gap BN's ionisation energy was 1.5 eV too small."}, "notes": ["A layer's two faces differ, and the crystal's layers all point one way, so the free layer's energy includes that of the field across it, which the crystal lacks.", "The layer is polar, so its ionisation energies and affinities are for its lower face and then its upper one, by the heights in its structure.", "The layer's values leave out spin–orbit coupling, which can narrow a gap by several tenths of an eV, and move its edges, where they have Ta or Te states.", "The shortest contact between the crystal's layers is Te–Te.", "The layer was relaxed with about 14 Å of vacuum between its images, keeping its symmetry, and wasn't tested for distortions or unstable vibrations. Its cell is converged to about 0.3% by its stress, with any steps made between relaxations in fixed cells.", "The space group and the ground state are the bulk crystal's, as are the sizes of the errors in the later notes, though their warnings about the method hold for the layer too.", "The remaining notes are on the crystal's structure and ground state.", "Without spin–orbit coupling, a narrow gap in r²SCAN+rVV10 of a compound of Sb, Te, Hg or Tl can be too wide as well as too narrow.", "With spin–orbit coupling a gap in r²SCAN+rVV10 is usually too narrow, so it needn't be nearer the real one than the gap without."], "caution": "Some of these results are doubtful; see the notes after them.", "values": {"exfoliation_energy_meV_per_Å2": 25.5, "exfoliation_energy_meV_per_atom": 87, "layer_band_gap_eV": 0.44, "layer_gap_is_direct": true, "layer_valence_top_at": "Γ", "layer_conduction_bottom_at": "Γ", "layer_ionisation_energy_eV": [4.91, 4.32], "layer_electron_affinity_eV": [4.47, 3.88], "layer_step_in_vacuum_level_eV": 0.59, "layer_magnetic_order": "none", "layer_thickness_between_outermost_nuclei_Å": 3.69, "layer_strain_when_freed_percent": 0.0, "layer_spacing_in_the_crystal_Å": 6.92, "shortest_contact_between_layers_Å": 3.96}, "structure": {"free_layer": {"layer_group_in_its_standard_setting": "p3m1", "cell": {"a": 3.975, "b": 3.975, "gamma": 120.0}, "columns": ["element", "x", "y", "height_Å"], "atoms": [["Co", 0.0, 0.0, -0.658], ["Ta", 0.6667, 0.3333, 0.169], ["Te", 0.3333, 0.6667, -1.845], ["Te", 0.0, 0.0, 1.845]], "relaxed_in": "r²SCAN+rVV10"}, "bulk_crystal": {"cell": {"a": 3.975, "c": 6.916}, "sites": [["Co", "1a", 0, 0, 0], ["Ta", "1b", "1/3", "2/3", 0.1212], ["Te", "1a", 0, 0, 0.364], ["Te", "1c", "2/3", "1/3", 0.831]], "relaxed_in": "r²SCAN+rVV10", "starting_structure": "a calculated one from the Alexandria database"}}, "ground_state": {"method": "r²SCAN+rVV10", "program": "dft", "energy_above_hull_meV_per_atom": 0, "magnetic_order": "none"}, "notes_on_the_results": {"notes": ["Where the edges lie is less sure than the gap, since other valleys may come close.", "The layer's gap in HSE06 isn't given, since that is set up only for a layer with a gap of its own whose two faces' vacuum levels differ by under 0.5 eV.", "In the DFT code's r²SCAN+rVV10, with no dipole correction, the layer's gap is 0.38 eV with spin–orbit coupling and 0.46 eV without. The gaps alone don't show whether it has inverted the bands. Without the dipole correction, the field of the layer's images can move both these results, so neither can be set against the 0.44 eV that it has with that correction.", "The gap with spin–orbit coupling isn't given as a value, since its run lacks a dipole correction."]}, "run_times": {"this_property": ["r²SCAN+rVV10 single point, 8 runs (4 atoms): from 8 s to 24 s (both of those: 384 k-points) on 4 vCPUs (AMD EPYC), summing to 1.7 min.", "r²SCAN+rVV10 relaxation in a fixed cell, 2 runs (4 atoms, 64 k-points, cell with vacuum): 12 s (6 steps) and 13 s (5 steps) on 4 vCPUs (AMD EPYC).", "r²SCAN+rVV10 single point with band energies, 4 runs (4 atoms, 64 k-points, cell with vacuum): from 9 s (bands at 3 k-points) to 25 s (bands at 79 k-points) on 4 vCPUs (AMD EPYC), summing to 66 s.", "r²SCAN+rVV10+SOC single point with band energies (4 atoms, 98 k-points, bands at 8 k-points, cell with vacuum): 23 s on 4 vCPUs (AMD EPYC).", "r²SCAN+rVV10+SOC single point with band energies (4 atoms, 98 k-points, with a search for the band edges over many further k-points, cell with vacuum): 8 s on 16 vCPUs (AMD EPYC).", "Together these used 16 vCPU-minutes."]}}